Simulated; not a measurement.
{"formula": "C5NCl5", "space_group": "Pc", "property": "refractive index and optical absorption", "method": {"name": "r²SCAN+rVV10 by independent particles, moved to HSE06's gap, without excitons, local fields, phonons or spin–orbit coupling", "program": "dft", "known_error": "In our tests on three crystals of molecules or rare-gas atoms the refractive index was 6 to 9% too high, partly because their relaxed cells are denser than the measured ones."}, "notes": ["Local fields, which are strong in a molecule or a molecular ion, would lower the index most along its bonds, and can halve the birefringence.", "The onsets rest on HSE06's gap, which is too narrow in such crystals, and leave out excitons, which lower a real edge and so take back much of that error, or reverse it. In our two tests, that gap lay 0.3 and 0.4 eV above the measured edge of absorption.", "Coordinates of k are in the reciprocal axes of the conventional cell.", "The remaining notes are on the crystal's structure and ground state.", "In a crystal of molecules, the gap in r²SCAN+rVV10 was typically 35 to 45% narrower than by G₀W₀ in our tests."], "values": {"refractive_index_at_long_wavelengths": 1.87, "electronic_permittivity": 3.51, "refractive_index_at_589_nm": 1.93, "refractive_index_at_589_nm_by_polarisation": {"at 30° from a": 1.79, "along b": 1.86, "at 39° from c": 2.12}, "birefringence_at_long_wavelengths": 0.297, "birefringence_at_589_nm": 0.335, "abbe_number": 21, "onset_of_direct_absorption_at_1_per_μm_eV": 4.42, "onset_above_band_gap_eV": 0.08, "onset_of_direct_absorption_at_10_per_μm_eV": 4.49, "direct_absorption_at_589_nm_per_μm": 0, "efficiency_of_an_ideal_solar_cell_0.5_μm_thick_by_direct_absorption_percent": 0.0}, "structure": {"cell": {"a": 5.261, "b": 5.15, "c": 14.714, "beta": 99.2}, "sites": [["C", "2a", 0, 0.0516, 0], ["C", "2a", -0.0058, 0.2157, 0.9238], ["C", "2a", 0.1965, 0.0798, 0.0756], ["C", "2a", 0.1899, 0.4004, 0.9275], ["C", "2a", 0.3797, 0.2734, 0.0707], ["N", "2a", 0.3745, 0.4267, 0.9988], ["Cl", "2a", 0.2091, 0.1177, 0.6694], ["Cl", "2a", 0.1973, 0.3892, 0.3367], ["Cl", "2a", 0.6279, 0.3194, 0.1606], ["Cl", "2a", 0.7698, 0.1804, 0.5003], ["Cl", "2a", 0.7567, 0.1893, 0.831]], "relaxed_in": "r²SCAN+rVV10", "starting_structure": "a calculated one from the Materials Cloud three-dimensional crystals database, as copied in the data set Massive Atomic Diversity"}, "ground_state": {"method": "r²SCAN+rVV10", "program": "dft", "energy_above_hull_meV_per_atom": 77, "magnetic_order": "none"}, "notes_on_the_results": {"notes": ["Every transition is moved up by 0.80 eV, which makes the least direct gap 4.34 eV, as in HSE06. That is also its band gap.", "The transition across r²SCAN+rVV10's least direct gap, at the zone-boundary point k = (0.5, 0, 0), is weak: its Kane energy 2|p|²/m is 0.14 eV, as a mean over polarisations. The first transition at that point whose mean Kane energy is 1 eV or more lies 0.10 eV higher.", "Some polarisation reaches 1 per μm at 4.37 eV, and at 4.51 eV all of them do, a spread of 0.13 eV. The first polarisation lies along b and the last at 22° from a, 90° apart.", "Up to 11 eV, the mean ε₂, smoothed by 0.1 eV, has 5 peaks, of which the lowest in energy and the most prominent are 4.0 at 4.6 eV, 6.1 at 5.1 eV, 3.3 at 5.7 eV and 2.1 at 7.7 eV."]}, "run_times": {"this_property": ["HSE06 single point with band energies (22 atoms, 12 k-points, bands at 9 k-points): 44 s on 16 vCPUs (Intel Xeon).", "r²SCAN+rVV10 single point with independent-particle optics (22 atoms, 50 k-points, 138 bands, k·p interpolation between the k-points): 39 s on 16 vCPUs (Intel Xeon).", "r²SCAN+rVV10 single point with independent-particle optics (22 atoms, 50 k-points, 1 k-point for the optics, 43 empty bands): 28 s on 16 vCPUs (Intel Xeon).", "Together these used 30 vCPU-minutes."]}}